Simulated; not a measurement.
{"formula": "LiAgSe", "space_group": "Fddd", "property": "band gap", "method": {"name": "HSE06, without phonons or spin–orbit coupling, but for the values that name the coupling", "program": "our DFT code", "known_error": "In our tests on 80 compounds of Cu or Ag, HSE06 missed the measured gap by 0.35 eV on average, and was usually too narrow."}, "values": {"band_gap_eV": 2.37, "gap_type": "direct", "valence_top_at": "Γ", "conduction_bottom_at": "Γ", "least_direct_gap_eV": 2.37, "band_gap_with_spin_orbit_eV": 2.35}, "structure": {"origin_choice": 2, "cell": {"a": 8.685, "b": 9.67, "c": 12.256}, "sites": [["Li", "16g", 0.125, 0.125, 0.4853], ["Ag", "16c", 0, 0, 0], ["Se", "16f", 0.125, 0.4195, 0.125]], "relaxed_in": "r²SCAN", "starting_structure": "a calculated one from the Alexandria database"}, "ground_state": {"method": "r²SCAN", "program": "our DFT code", "energy_above_hull_meV_per_atom": 25, "band_gap_eV": 1.9, "magnetic_order": "none"}, "repeats": [{"of": "relaxation and ground state", "report": ["VASP relaxed LiAgSe again in r²SCAN, from our DFT code's structure but with its own starting spins, with VASP's own PAW files and energies of the elements. Our DFT code's values are in brackets.", "It has space group Fddd, with a = 8.698 Å (8.685 Å), b = 9.682 Å (9.670 Å), c = 12.250 Å (12.256 Å), and no atom shifted by more than 0.004 Å within the cell.", "Formation energy: −0.757 eV per atom (−0.756).", "Volume: 21.49 Å³ per atom (21.44).", "Gap in HSE06: 2.39 eV (2.37).", "Gap in r²SCAN: 1.90 eV (1.90).", "For the gap, VASP ran HSE06 on a coarse k-mesh. Its gap is corrected by the change in our DFT code's from that mesh to the ground state's, which is −0.01 eV."], "run_times": {"this_calculation": ["The learned potential PET-OMat, finite-difference Hessian to precondition DFT's relaxation (12 atoms): 11 s on 4 vCPUs (AMD EPYC).", "Our DFT code, HSE06 single point with band energies (12 atoms, 2×2×2 k-mesh, bands at 1 k-point): 10 s on 16 vCPUs (Intel Xeon)."]}}, {"of": "a study of the band edges with spin–orbit coupling", "report": ["VASP calculated the crystal again in r²SCAN with spin–orbit coupling, self-consistently and with no atom moved. VASP's levels were taken at the k-points of our DFT code's edges. The bands without the coupling are our DFT code's.", "Band gap with the coupling: 1.88 eV, direct, at Γ.", "Without the coupling, neither edge is a threefold level that lies clear of the other bands, so no split-off energy is given.", "The crystal has an inversion, which with time reversal keeps every level twofold, so no band's spins are split."]}], "notes_on_the_results": {"notes": ["The gap with spin–orbit coupling is HSE06's, less the 0.02 eV that the coupling takes from the gap in r²SCAN on this structure."]}, "run_times": {"this_property": ["Our DFT code, HSE06 single point with band energies (12 atoms, 45 k-points, bands at 5 k-points): 31 s on 16 vCPUs (Intel Xeon).", "Our DFT code, r²SCAN+SOC single point with band energies (12 atoms, 45 k-points, with a search for the band edges over many further k-points): 21 s on 16 vCPUs (Intel Xeon).", "Together these used 14 vCPU-minutes.", "Of these, the runs added for a study of the band edges with spin–orbit coupling (methods run: r²SCAN+SOC) used 5.6 vCPU-minutes.", "A calculation may also rest on runs that weren't added for it."]}}